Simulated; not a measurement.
{"formula": "La4FeSn", "space_group": "P-1", "property": "magnetic ground state among collinear orders", "method": {"name": "r²SCAN", "program": "dft", "known_error": "On metals of V to Ni other than oxides and halides in our tests, it told rightly whether a magnet has a net moment or is an antiferromagnet in 82 of 96, made strong magnets' net moments 14% too large on average, and gave moments to 13 of 22 that have no magnetic order. Its competing phases and elements may have used any of our builds. Put on one zero, their energies agreed within 0.13 meV per atom in nine of ten, but about one magnetic run in fifty ended in another state."}, "notes": ["The moments are spins alone, and a site's is that within a sphere whose radius is about 0.4 of its atom's shortest bond.", "A label such as La4 counts that element's sites, in the structure's order.", "The values with spin–orbit coupling rest on a further run, with no atom moved and the spins started along c. All the others leave it out.", "r²SCAN puts the magnetic metals Cr, Fe and Co too low in energy beside many of their compounds, so one that has been made can seem unstable, most of all where that element is among its competing phases.", "Plain r²SCAN's moments in the antiferromagnetic metals that we tested were about right where the measured ones are large, but 1 to 2 μB too high where those are about 2 μB or less. Plain r²SCAN also gives moments, small or large, to many metals that have no magnetic order."], "caution": "Some of these results are doubtful; see the notes after them.", "values": {"magnetic_order": "antiferromagnetic", "kind_of_order_is_decided_in_this_method": false, "net_moment_μB_per_formula_unit": 0.0, "site_moments_μB": {"La4": [0.08, -0.08], "La1": [0.17, -0.17], "La2": [0.14, -0.14], "La3": [0.27, -0.27], "Fe": [2.63, -2.63]}, "with_spin_orbit": {"sizes_of_spin_moments_μB": {"La": {"from": 0.07, "to": 0.27}, "Fe": 2.63}}, "without_it_on_the_same_k_points": {"sizes_of_spin_moments_μB": {"La": {"from": 0.07, "to": 0.27}, "Fe": 2.63}}, "list_of_orders_from_another_structure_or_filling": [{"order": "spins opposed in none of the Fe–Fe pairs at 3.15 Å and 1/4 at 8.38 Å", "energy_meV_per_magnetic_atom": -2.5}, {"order": "the ground state's order (spins opposed in none of the Fe–Fe pairs at 3.15 Å and half at 8.38 Å)", "energy_meV_per_magnetic_atom": -1.8}, {"order": "parallel spins on Fe", "energy_meV_per_magnetic_atom": 0}, {"order": "spins opposed in none of the Fe–Fe pairs at 3.15 Å and all at 8.38 Å", "energy_meV_per_magnetic_atom": 44}, {"order": "spins opposed in all of the Fe–Fe pairs at 3.15 Å and half at 8.38 Å", "energy_meV_per_magnetic_atom": 118}]}, "structure": {"cell": {"a": 6.346, "b": 8.037, "c": 8.64, "alpha": 113.22, "beta": 101.52, "gamma": 101.97}, "sites": [["La", "2i", 0.0333, 0.4146, 0.2323], ["La", "2i", 0.1568, 0.8887, 0.2384], ["La", "2i", 0.3603, 0.301, 0.6277], ["La", "2i", 0.4111, 0.1839, 0.0445], ["Fe", "2i", 0.3054, 0.5014, 0.9989], ["Sn", "2i", 0.2477, 0.8508, 0.6075]], "relaxed_in": "r²SCAN", "starting_structure": "a guess, made by putting other elements into a known structure and scaling its cell"}, "ground_state": {"method": "r²SCAN", "program": "dft", "energy_above_hull_meV_per_atom": 95}, "notes_on_the_results": {"notes": ["By their coarse meshes of k-points, the list's energies can be several meV off.", "The runs in the list of orders had another structure, spin state or filling of the orbitals than the ground state, so their energies don't measure the coupling of its spins.", "The crystal's relaxation began in space group C2/c with 12 atoms in the primitive cell, and didn't keep that symmetry.", "The magnetic order is undecided, since the lowest states are too close to rank with confidence. One of them has a net moment of 1.4 μB per formula unit, and the values are for another. Spins are parallel out to 8.20 Å, and opposed in all of the Fe–Fe pairs at 8.53 Å and in all at 8.56 Å. The spins form alternating (001) layers, 7.5 Å apart.", "This is the lowest state found from 16 collinear starts. The list's distances and energies, per Fe, are from rougher runs with fewer k-points, on the structure to which parallel spins first relaxed. With the two compared states relaxed and with the full k-points, this state lies 0.9 meV per Fe below parallel spins. The order that is lowest in the list has no final run to set against this one, so the pattern of the opposed spins is in doubt. The list leaves out further states, from +122 up.", "Parallel spins gain 83 meV per Fe by a distortion that changes the crystal's symmetry, to which an opposed order led, and the comparison allows for that."]}}